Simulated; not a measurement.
{"material": "amorphous Ge₄₀In₁₄Se₄₆", "nominal_atomic_percent": {"Ge": 40.0, "In": 14.0, "Se": 46.0}, "how_its_cells_were_made": "A learned potential (a NEP) cooled 6 melts of about 100 atoms (starting temperature 1200 K) at 0.7 K/ps, under 0.3 GPa, and another, PET-MAD, annealed them. VASP, in r²SCAN+rVV10 without spin, then relaxed each glass's atoms and volume at 0 K. The melts were cooled under a load, which was chosen to bring six trial glasses near their measured densities. So fast a quench leaves more disorder than a real glass has, and the composition may really crystallise or unmix.", "cell": "Number 5 of 6. One cell's values scatter about the glass's.", "atoms_in_the_cell": {"Ge": 40, "In": 14, "Se": 46}, "structure": {"method": "A learned potential's quench, last relaxed in r²SCAN+rVV10 by our DFT code.", "cubic_cell_side_angstrom": 13.83, "positions_angstrom": {"Ge": [[9.13, 6.02, 8.89], [2.05, 7.22, 3.15], [12.05, 11.12, 8.28], [4.97, 3.96, 3.39], [1.35, 5.03, 5.83], [11.51, 5.48, 9.44], [9.48, 0.33, 0.9], [9.44, 1.62, 5.61], [13.53, 6.18, 12.7], [3.31, 13.43, 3.58], [11.91, 2.23, 12.2], [0.67, 3.13, 10.31], [0.98, 12.93, 6.44], [11.04, 12.21, 6.28], [2.72, 2.96, 6.47], [1.81, 9.53, 9.18], [8.18, 11.23, 2.1], [11.74, 4.74, 11.78], [8.46, 5.21, 6.54], [5.89, 13.53, 1.22], [6.32, 1.76, 6.8], [0.51, 8.62, 12.42], [4.09, 4.8, 1.13], [7.47, 2.9, 0.28], [9.26, 8.41, 9.44], [3.38, 10.88, 12.26], [13.51, 12.17, 11.97], [8.35, 11.36, 9.9], [3.28, 2.06, 4.06], [8.24, 5.2, 11.05], [11.6, 9.12, 9.71], [5.06, 12.6, 11.67], [13.28, 9.39, 2.87], [10.99, 5.05, 6.11], [0.07, 0.39, 2.16], [7.78, 2.86, 11.64], [6.27, 5.14, 0.05], [7.83, 5.73, 3.58], [3.03, 10.57, 0.97], [11.25, 11.16, 3.94]], "In": [[4.2, 7.73, 6.34], [5.45, 9.35, 9.43], [13.41, 6.08, 3.51], [2.03, 3.77, 13.75], [4.28, 1.29, 11.69], [4.16, 5.03, 9.46], [12.27, 1.32, 4.02], [5.26, 8.41, 2.68], [9.69, 4.49, 1.63], [3.94, 13.3, 7.38], [10.0, 13.08, 11.1], [9.91, 7.47, 3.71], [7.27, 12.98, 3.97], [9.64, 9.59, 0.14]], "Se": [[5.0, 3.83, 6.73], [1.71, 1.65, 12.14], [9.08, 9.99, 4.18], [12.6, 0.29, 6.53], [10.78, 12.47, 13.48], [11.15, 2.21, 0.74], [6.07, 12.07, 9.48], [0.41, 10.17, 0.69], [1.82, 11.77, 10.54], [9.83, 1.83, 10.73], [7.26, 1.81, 4.33], [6.03, 2.37, 10.11], [8.46, 2.92, 7.56], [3.38, 5.61, 4.43], [12.18, 9.87, 11.92], [1.06, 12.54, 3.86], [4.81, 12.06, 4.77], [1.42, 2.47, 2.63], [11.7, 4.01, 4.02], [13.62, 4.83, 0.9], [5.18, 1.96, 0.33], [13.08, 7.34, 9.33], [3.32, 7.17, 1.08], [7.31, 6.89, 1.36], [7.04, 12.81, 12.97], [3.67, 10.2, 7.61], [11.86, 7.27, 5.61], [2.96, 9.17, 4.15], [7.96, 9.36, 11.25], [3.3, 13.12, 1.14], [11.75, 7.79, 1.76], [12.43, 4.02, 7.78], [8.88, 13.23, 6.67], [1.65, 5.32, 11.43], [8.59, 10.1, 7.85], [10.31, 13.34, 3.17], [0.26, 10.59, 7.16], [6.44, 7.73, 4.85], [9.85, 5.95, 12.73], [5.97, 7.11, 8.34], [6.2, 6.22, 11.75], [2.11, 6.62, 7.51], [6.01, 10.35, 1.22], [12.37, 12.99, 9.82], [2.23, 1.94, 8.63], [3.85, 8.73, 11.37]]}}, "density": {"method": "The volume that VASP's r²SCAN+rVV10 gave after the learned potential's quench.", "known_error": "It was about 4% under the measured density in 32 chalcogenide glasses and films.", "g_per_cm3": 5.11}, "thermal_conductivity": {"method": "Calculated by the harmonic theory of Allen and Feldman, in r²SCAN+rVV10 without spin, by our plane-wave PAW DFT code. That relaxed the cell's atoms again at its volume, to 0.003 eV/Å, and found its force constants by perturbation theory, at 300 eV and Γ. They were interpolated to 4×4×4 wavevectors, with the long-ranged forces of the Born charges. A mode's diffusivity sums its couplings to the others by the heat flux, and we gave that sum's delta function a Gaussian's standard deviation of 0.39 meV, which is four spacings of the lower half of the modes. The modes have Bose–Einstein statistics, and the structure is frozen at every temperature. Anharmonicity, the long free paths of sound waves, any electrons' heat and a film's interfaces are left out.", "known_error": "It usually reads low, and it failed its check on changes. For about 35 chalcogenide glasses and films at room temperature, it gave a median of about 0.75 of the measured value, and 0.6 to 1.15 for eight in ten. Most bulk selenides read about 0.7, as did Ge₂Sb₂Te₅, the best-measured film, while one laboratory's films and two Te-rich glasses mostly read high. It followed the changes among bulk Ge–Ga–Se glasses, but among like tellurides it did worse than assuming none. Other temperatures are unchecked, and many such glasses soften or crystallise below 600 K.", "cautions": ["Some of these results are doubtful; see the notes after them."], "at_300_k_w_per_m_k": 0.21, "along_x_y_and_z_at_300_k_w_per_m_k": [0.224, 0.199, 0.207], "by_temperature_w_per_m_k": {"100 K": 0.187, "150 K": 0.201, "200 K": 0.206, "250 K": 0.209, "300 K": 0.21, "400 K": 0.212, "500 K": 0.212, "600 K": 0.213}, "notes_on_the_results": {"cautions": ["In this cell, some interpolated modes away from Γ are imaginary, and are left out."]}}, "dielectric_response": {"method": "Perturbation theory in r²SCAN+rVV10 by our DFT code, on one shifted k-point, with the ions' part from the harmonic modes at Γ. One soft mode can dominate that part in a cell.", "known_error": "These weren't checked against measurements, and defect levels in a quenched cell's gap can inflate them. In 99 chalcogenide cells the electronic constant was a median 6% above that of a method in VASP, and the static one 9%. In this cell, the program warned that the k-points may be too few for this response.", "electronic_dielectric_constant": 13.2, "static_dielectric_constant": 32.9, "mean_born_charges_e": {"Ge": 1.67, "In": 2.88, "Se": -2.33}}, "run_times": ["r²SCAN+rVV10 relaxation, perturbation theory with a field and Allen–Feldman sums in our DFT code (100 atoms): 953 s on 16 vCPUs (AMD EPYC)."]}